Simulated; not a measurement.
{"formula": "SrMgF4", "space_group": "P2_1", "property": "relaxed structure and ground state", "method": {"name": "r²SCAN", "program": "dft", "in_general": "The crystal is relaxed with density functional theory in a plane-wave PAW code, using r²SCAN, a meta-GGA functional, with spin. DFT starts from a learned potential's guess (PET-MAD or PET-OMat) where that lies near the starting structure, and from the starting structure too where the guess goes far. A few collinear magnetic orders are tried wherever a moment survives, and the relaxation keeps the starting symmetry unless such an order lowers it. All this is at 0 K, for perfectly ordered crystals, without zero-point energy, spin–orbit coupling, a Hubbard U or long-range dispersion forces."}, "structure": {"cell": {"a": 7.473, "b": 16.888, "c": 7.801, "beta": 105}, "sites": [["Sr", "2a", 0.1576, 0, 0.1632], ["Sr", "2a", 0.1521, 0.67, 0.6604], ["Sr", "2a", 0.1681, 0.3349, 0.6652], ["Sr", "2a", 0.1821, 0.6799, 0.1679], ["Sr", "2a", 0.2151, 0.0187, 0.683], ["Sr", "2a", 0.2318, 0.3542, 0.1828], ["Mg", "2a", 0.3263, 0.8596, 0.4563], ["Mg", "2a", 0.3262, 0.8571, 0.9559], ["Mg", "2a", 0.3319, 0.1936, 0.9598], ["Mg", "2a", 0.3387, 0.1927, 0.4557], ["Mg", "2a", 0.3383, 0.5245, 0.4621], ["Mg", "2a", 0.3428, 0.5251, 0.9584], ["F", "2a", 0.0892, 0.9198, 0.8712], ["F", "2a", 0.0958, 0.5839, 0.3864], ["F", "2a", 0.0984, 0.9248, 0.4287], ["F", "2a", 0.1006, 0.2591, 0.9276], ["F", "2a", 0.113, 0.2598, 0.3744], ["F", "2a", 0.1118, 0.5888, 0.9134], ["F", "2a", 0.16, 0.7656, 0.4276], ["F", "2a", 0.171, 0.1002, 0.4007], ["F", "2a", 0.172, 0.4334, 0.9029], ["F", "2a", 0.177, 0.0989, 0.9388], ["F", "2a", 0.2124, 0.4256, 0.446], ["F", "2a", 0.2091, 0.756, 0.9098], ["F", "2a", 0.275, 0.1906, 0.6921], ["F", "2a", 0.2763, 0.859, 0.1942], ["F", "2a", 0.3372, 0.5467, 0.7099], ["F", "2a", 0.3495, 0.507, 0.2118], ["F", "2a", 0.3821, 0.8705, 0.7192], ["F", "2a", 0.3841, 0.2072, 0.2193], ["F", "2a", 0.4206, 0.9723, 0.4557], ["F", "2a", 0.4237, 0.9681, 0.0051], ["F", "2a", 0.4312, 0.3054, 0.9497], ["F", "2a", 0.4344, 0.634, 0.4464], ["F", "2a", 0.4515, 0.2982, 0.5249], ["F", "2a", 0.4521, 0.63, 0.0381]], "relaxed_in": "r²SCAN", "starting_structure": "a measured one from the Crystallography Open Database", "before_relaxation": {"space_group": "P2_1", "cell": {"a": 7.493, "b": 16.925, "c": 7.825, "beta": 105.04}, "sites": [["Sr", "2a", 0.1619, 0, 0.1651], ["Sr", "2a", 0.1635, 0.6701, 0.6649], ["Sr", "2a", 0.1692, 0.3342, 0.6655], ["Sr", "2a", 0.1836, 0.6773, 0.1689], ["Sr", "2a", 0.2084, 0.0159, 0.6802], ["Sr", "2a", 0.2217, 0.3509, 0.1805], ["Mg", "2a", 0.329, 0.8571, 0.4579], ["Mg", "2a", 0.3296, 0.8553, 0.9568], ["Mg", "2a", 0.3317, 0.1908, 0.9597], ["Mg", "2a", 0.3367, 0.1904, 0.4568], ["Mg", "2a", 0.3366, 0.5228, 0.4621], ["Mg", "2a", 0.3408, 0.523, 0.9577], ["F", "2a", 0.0934, 0.9186, 0.8749], ["F", "2a", 0.0952, 0.5835, 0.3906], ["F", "2a", 0.0993, 0.922, 0.4246], ["F", "2a", 0.1006, 0.2561, 0.9221], ["F", "2a", 0.1079, 0.2565, 0.3804], ["F", "2a", 0.1103, 0.5874, 0.9095], ["F", "2a", 0.1631, 0.7637, 0.4274], ["F", "2a", 0.1717, 0.0972, 0.4035], ["F", "2a", 0.1715, 0.4314, 0.9036], ["F", "2a", 0.1778, 0.0958, 0.9344], ["F", "2a", 0.2035, 0.4248, 0.4416], ["F", "2a", 0.2036, 0.7564, 0.9114], ["F", "2a", 0.2838, 0.1893, 0.6962], ["F", "2a", 0.2872, 0.8586, 0.1963], ["F", "2a", 0.3337, 0.5418, 0.7102], ["F", "2a", 0.3437, 0.5101, 0.2099], ["F", "2a", 0.3753, 0.867, 0.719], ["F", "2a", 0.3776, 0.2042, 0.2174], ["F", "2a", 0.4252, 0.97, 0.4613], ["F", "2a", 0.4286, 0.966, 0.0008], ["F", "2a", 0.4302, 0.3029, 0.9537], ["F", "2a", 0.4351, 0.6329, 0.4534], ["F", "2a", 0.4467, 0.297, 0.5192], ["F", "2a", 0.4481, 0.6293, 0.0251]]}}, "values": {"volume_Å3_per_atom": 13.21, "density_g_per_cm3": 3.94, "formation_energy_eV_per_atom": -4.022, "cohesive_energy_eV_per_atom": 5.19, "band_gap_eV": 7.72, "least_direct_gap_eV": 7.72, "magnetic_order": "none"}, "measured": ["Measured at 298 K: a = 7.493 Å, b = 16.925 Å, c = 7.825 Å and β = 105.04° (Ishizawa et al., Acta Crystallographica C, 2001; COD 2012071). The relaxed volume is 0.8% smaller. In the measured cell, the relaxed fractional coordinates put every atom within 0.10 Å of its measured place."], "notes_on_the_results": {"notes": ["Relaxed SrMgF₄: space group P2_1, 72 atoms in the primitive cell, 13.21 Å³ per atom, 3.94 g/cm³", "Neighbours: Sr1 and Sr3 have 9 F at 2.38 to 2.70 Å. Sr2 has 10 F (7 at 2.38 to 2.62 and 3 at 3.07 to 3.41 Å) and 2 Mg at 3.39 and 3.42 Å [1 more F at 3.65 Å]. Sr4 and Sr5 have 10 F at 2.44 to 3.16 Å [more F from 3.41 Å]. Sr6 has 10 F at 2.42 to 2.91 Å. Mg1, Mg2, Mg3, Mg4, Mg5 and Mg6 have 6 F at 1.91 to 2.04 Å [MgF₆ octahedron, angles 77 to 102°]. F1, F2, F3, F4, F5, F6, F7, F8 and F9 have 1 Mg at 1.98 to 2.02 Å and 3 Sr at 2.44 to 2.64 Å. F10 has 1 Mg at 1.96 Å and 3 Sr (1 at 2.45, 1 at 2.49 and 1 at 2.93 Å). F11 and F12 have 1 Mg at 1.91 Å and 2 Sr at 2.38 to 2.44 Å. F13, F14 and F22 have 2 Mg at 1.94 to 2.02 Å (138 to 159° apart) and 2 Sr (1 at 2.53 to 2.60 and 1 at 2.94 to 3.10 Å). F15 and F24 have 2 Mg at 1.93 to 1.98 Å (141 to 158° apart) and 1 Sr at 2.47 to 2.62 Å. F16 has 2 Mg at 1.99 and 2.00 Å (162° apart) and 3 Sr (1 at 2.72, 1 at 3.15 and 1 at 3.16 Å). F17, F19, F20, F21 and F23 have 2 Mg at 1.93 to 2.04 Å (135 to 154° apart) and 2 Sr at 2.60 to 2.91 Å. F18 has 2 Mg at 1.97 and 1.98 Å (155° apart) and 2 Sr at 2.71 and 3.41 Å. The shortest Sr–Mg distance is 3.31 Å, Mg–Mg 3.67 Å and Sr–Sr 3.89 Å.", "Formation energy: −4.022 eV per atom, from fcc Sr (space group Fm-3m, ferromagnetic in r²SCAN, unlike the real metal; the moments lower it by about 8 meV per atom), hcp Mg (space group P6_3/mmc) and F₂ molecules.", "Magnetism: no moments survive from a start with parallel spins.", "Band gap (r²SCAN): 7.72 eV, direct, at Γ."]}, "run_times": {"this_calculation": ["The learned potential PET-MAD, first guess at the structure, which DFT may not use (72 atoms): 14 s on 4 vCPUs (Intel Xeon).", "r²SCAN single point, 2 runs (72 atoms): 52 s (12 k-points, spin-polarised) and 1.7 min (48 k-points) on 16 vCPUs (Intel Xeon).", "r²SCAN relaxation (72 atoms, 12 k-points, 4 steps): 42 s on 16 vCPUs (Intel Xeon).", "r²SCAN single point with band energies, 2 runs (72 atoms, 12 k-points): 36 s (bands at 5 k-points) and 2.3 min (bands at 42 k-points) on 16 vCPUs (AMD EPYC).", "Together these used 1.7 vCPU-hours."]}}